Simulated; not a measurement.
{"formula": "Ti6Zn5Al", "space_group": "Cmmm", "property": "Bader charges", "method": {"name": "r²SCAN, with Bader's analysis of the density", "program": "our DFT code", "known_error": "In our tests on over 100 crystals, our DFT code's and VASP's mean charges of an element differed by 0.01 e in the median, and by about 0.3 e at most, in perchlorates, where our DFT code's match a calculation with all the electrons."}, "notes": ["Sites are numbered by element in the order of the structure's list, and are given only where an element's atoms differ by 0.05 e or more.", "A Bader charge is not an oxidation state: in a salt it's usually smaller, and in an alloy it also counts how the atoms share the space.", "Our own script averages the atoms' charges, and gives any maximum of the density on a bond between two like atoms of a non-metal or metalloid to those atoms.", "Electrons between the atoms, as in an electride, count as an atom's unless the density has a maximum there."], "values": {"mean_charges_e": {"Ti": 1.02, "Zn": -1.03, "Al": -0.93}, "charges_of_unlike_sites_e": {"Zn1": -1.0, "Zn2": -1.07, "Zn3": -1.02}, "mean_basin_volumes_Å3": {"Ti": 12.3, "Zn": 18.2, "Al": 19.6}}, "structure": {"cell": {"a": 4.411, "b": 13.24, "c": 6.314}, "sites": [["Ti", "4k", 0, 0, 0.2453], ["Ti", "8n", 0, 0.3314, 0.2479], ["Zn", "2b", 0.5, 0, 0], ["Zn", "4i", 0, 0.1659, 0], ["Zn", "4j", 0, 0.1658, 0.5], ["Al", "2c", 0.5, 0, 0.5]], "relaxed_in": "r²SCAN", "starting_structure": "a calculated one from the Alexandria database"}, "ground_state": {"method": "r²SCAN", "program": "our DFT code", "energy_above_hull_meV_per_atom": 50, "magnetic_order": "none"}, "run_times": {"this_property": ["Our DFT code, r²SCAN single point with Bader charges (12 atoms, 480 k-points): 49 s on 4 vCPUs (AMD EPYC)."]}}